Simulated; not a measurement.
{"material": "amorphous SiO₂/largely crystalline HfO₂ with an oxide layer of 75% Li and 25% Sr", "family": "dipole layers between amorphous silica and largely crystalline hafnia", "design": {"dopant": "Sr", "codopant": "Li", "share": 75}, "added_cations_1e14_per_cm2": {"Li": 5.44, "Sr": 1.81}, "method": "Learned potentials made this structure. NEP89 quenched the two films, and PET-MAD relaxed them, and then, with every mass set to 25 u, melted the middle of the stack at 5000 K, held it at 3200 K for 4.5 ps, cooled it to 1400 K in 9 ps and then to 100 K, and relaxed it. r²SCAN at 500 eV (PAW, Γ point, dipole correction) then relaxed it for up to 12 steps, towards 0.12 eV/Å. Atoms tagged 0 stayed where the potentials put them, and those tagged 2 moved as one body. The undoped stacks' and crystalline oxides' values were calculated beforehand in the DFT code, with the same PAW files. A threshold shift is the vacuum step of a blank, which is the same stack with a layer of HfO₂, less this stack's.", "check_against_measurements": "This method missed its check: for six elements, differences between mean shifts were 0.32 V off, where 0.25 was allowed and predicting no change gives 0.44. That supports a large change's direction, and not its size. The other quantities are unchecked. No measured shift was compared for Li. Measured with Sr alone, in other stacks: the most negative of five caps of unknown dose (Kirsch et al., Applied Physics Letters, 2008), whose shifts were 0.25 to 0.6 V in size (Sivasubramani et al., VLSI Symposium 2007).", "limits": "There is no silicon channel, gate metal or fixed charge, and the layer was put at the interface by hand. The potentials have no explicit long-range electrostatics. PET-MAD's energies favour large dipoles more than r²SCAN's do, so it probably exaggerates differences between layers. The slab's free faces can set its gap. The melt's height is fixed by an assumed volume for each oxide, which the added thickness mostly repeats.", "note": "This is one small glass. Its step scatters from glass to glass by 0.6 to 1.2 V, depending on the layer, so only the mean of many is a prediction. A state's shares are as the DFT code divides it among the atoms, and another division would give other shares.", "zero_of_the_shifts": "The blank only adds HfO₂ to HfO₂, which should shift nothing, yet its vacuum step lies 0.26 ± 0.05 V from that of the stack with no layer, for an unknown cause. So the zero of these shifts is unsure by about that much, and those from the blank were mostly more negative than the measured ones.", "threshold_shift_of_all_cells_V": {"mean": -1.035, "standard_error": 0.076, "cells": 128, "mean_from_the_stack_with_no_layer": -0.77}, "r2SCAN": {"vacuum_step_hafnia_less_silica_eV": -0.016, "slab_gap_eV": 3.976, "highest_filled_state_shares": {"O": 0.96, "Si": 0.0, "Hf": 0.04, "Sr": 0.0, "Li": 0.0}, "lowest_empty_state_shares": {"O": 0.65, "Si": 0.26, "Hf": 0.01, "Sr": 0.04, "Li": 0.05}, "threshold_shift_V": -1.825, "largest_force_left_eV_per_angstrom": 0.108, "dopants": {"Li": {"effective_coordination_number": 2.91, "oxygen_bond_angstrom": 1.939, "share_of_its_oxygens_on_Si": 0.56, "share_of_its_oxygens_on_Hf": 0.75}, "Sr": {"effective_coordination_number": 5.66, "oxygen_bond_angstrom": 2.587, "share_of_its_oxygens_on_Si": 0.73, "share_of_its_oxygens_on_Hf": 0.55}}, "Si_O_Si_bridges": 42, "oxygens_on_one_Si": 13, "O_O_bonds": 0}, "structure_from_the_learned_potentials": {"cell_angstrom": [10.5, 10.5, 28.0], "elements": "O Si O Si O O Si Si O Si O Si O O O O Si O O O O Si Si O O O Si O O O O O Si O O O O Si O O O O Si O O Si Si Si O O O Si O O Si O O O O O O Si Si O O O O O Si Si Si Si O Hf O O Hf O O O Hf Hf O O O Hf O Hf O Hf O O Hf O O O O Hf O O O O O Hf Hf O O Hf Hf O O Hf Hf O Hf O O Hf O O O O O O O O Hf O Hf O Hf O O O O O O Hf O O O Hf Hf Hf Sr Li O Li Sr Li O O Li Li O Li O", "tags": "0011100001111100010101111001100101010111011010111111001101100000000000111122222221121211112122221211111121212222222221211112222111221212111121111111111111111", "positions_angstrom": [[10.264, 2.8, 5.504], [2.263, 7.018, 7.049], [8.008, 2.075, 15.765], [8.678, 9.688, 10.675], [4.39, 8.875, 10.016], [3.798, 2.827, 8.294], [10.419, 5.594, 7.544], [8.931, 3.667, 6.013], [3.517, 6.931, 6.046], [5.337, 5.328, 10.983], [2.074, 1.401, 13.178], [4.098, 2.574, 9.916], [6.486, 2.921, 18.129], [4.896, 1.137, 10.305], [2.628, 7.058, 8.629], [5.298, 7.05, 7.87], [6.586, 6.3, 8.462], [8.543, 0.552, 11.614], [7.691, 7.498, 8.527], [3.237, 4.551, 16.288], [1.378, 5.684, 6.866], [1.806, 1.64, 11.624], [6.384, 5.601, 13.979], [8.92, 2.482, 9.879], [10.397, 9.702, 11.022], [4.754, 1.205, 6.352], [3.985, 2.627, 6.689], [6.802, 9.747, 10.742], [2.259, 9.562, 14.552], [5.816, 10.239, 8.323], [1.142, 0.468, 6.135], [6.274, 5.404, 12.325], [9.658, 3.0, 8.575], [7.092, 7.04, 14.323], [2.437, 2.69, 6.141], [2.769, 2.708, 10.845], [10.167, 6.987, 8.321], [4.303, 5.662, 15.836], [2.176, 0.326, 10.751], [7.092, 4.304, 14.643], [7.506, 3.908, 5.227], [1.995, 8.24, 10.699], [5.49, 10.09, 9.882], [3.308, 9.922, 7.445], [0.285, 2.154, 11.549], [5.055, 7.336, 6.282], [1.235, 9.665, 10.169], [9.066, 7.923, 9.124], [6.472, 5.779, 9.946], [8.271, 2.906, 12.388], [8.956, 9.562, 9.026], [7.539, 0.511, 15.867], [1.452, 8.335, 6.541], [1.031, 9.946, 8.541], [3.356, 7.612, 9.989], [1.86, 1.484, 15.855], [5.306, 8.948, 6.059], [4.055, 6.36, 10.821], [4.994, 3.784, 10.584], [5.923, 6.235, 5.417], [10.247, 4.506, 8.727], [1.723, 9.815, 7.119], [6.281, 4.722, 5.988], [6.855, 5.044, 7.478], [4.933, 3.802, 6.06], [8.547, 2.899, 7.396], [9.44, 5.187, 6.323], [0.447, 2.175, 7.99], [0.943, 2.064, 6.42], [4.836, 10.209, 7.017], [2.579, 0.69, 14.565], [9.184, 2.039, 11.423], [0.578, 5.206, 19.231], [7.371, 3.966, 16.74], [0.614, 6.508, 22.71], [0.608, 8.95, 22.771], [9.363, 2.562, 22.348], [2.359, 6.557, 20.751], [4.109, 6.507, 22.708], [2.36, 1.31, 20.767], [2.359, 7.803, 22.34], [0.178, 2.931, 16.603], [10.238, 7.712, 15.5], [9.36, 9.282, 20.958], [3.856, 10.452, 19.18], [5.862, 2.562, 22.349], [1.806, 7.089, 17.747], [2.258, 4.968, 18.092], [8.76, 7.943, 10.794], [2.608, 8.512, 18.915], [5.857, 6.561, 20.75], [0.845, 9.948, 19.174], [0.612, 5.144, 21.233], [2.36, 4.028, 20.952], [7.611, 8.95, 22.773], [0.611, 3.706, 22.767], [6.288, 0.397, 16.899], [9.36, 7.806, 22.341], [4.001, 1.829, 17.623], [4.072, 5.262, 19.04], [8.583, 5.83, 16.342], [7.032, 10.292, 14.516], [1.671, 3.006, 18.054], [9.481, 5.901, 18.276], [4.11, 10.396, 21.249], [9.27, 7.915, 18.002], [9.363, 6.558, 20.754], [9.398, 9.971, 18.379], [7.612, 10.398, 21.251], [5.862, 4.032, 20.954], [7.612, 1.264, 22.726], [2.361, 2.56, 22.349], [0.61, 10.396, 21.25], [9.364, 4.028, 20.95], [7.614, 5.144, 21.23], [0.614, 1.263, 22.726], [4.109, 8.948, 22.769], [1.776, 7.96, 15.763], [4.112, 1.262, 22.725], [5.66, 5.358, 16.772], [4.427, 7.957, 18.828], [3.748, 7.176, 15.96], [10.296, 1.205, 17.719], [5.862, 9.286, 20.962], [7.614, 3.707, 22.764], [5.861, 1.314, 20.767], [5.86, 7.804, 22.34], [4.797, 5.503, 14.306], [5.657, 1.226, 18.58], [9.131, 3.71, 17.731], [4.11, 5.144, 21.232], [2.36, 9.283, 20.958], [7.576, 5.518, 18.962], [9.361, 1.309, 20.768], [1.622, 6.567, 14.259], [7.609, 6.51, 22.704], [4.172, 0.953, 14.613], [2.255, 0.996, 18.069], [7.673, 0.099, 19.143], [2.46, 9.56, 17.155], [4.11, 3.705, 22.765], [8.175, 7.831, 16.04], [10.38, 5.668, 14.739], [5.724, 6.515, 18.562], [4.877, 9.325, 15.817], [1.406, 7.487, 12.618], [8.666, 9.928, 16.432], [8.337, 7.245, 12.582], [6.254, 1.242, 12.826], [3.661, 2.628, 16.0], [9.419, 5.889, 13.075], [10.256, 3.616, 14.78], [8.392, 4.731, 12.102], [9.288, 2.485, 19.217], [0.575, 5.052, 16.747], [8.588, 3.117, 14.19], [6.596, 7.82, 17.187]]}, "structure_after_r2SCAN": {"cell_angstrom": [10.5, 10.5, 28.0], "elements": "O Si O Si O O Si Si O Si O Si O O O O Si O O O O Si Si O O O Si O O O O O Si O O O O Si O O O O Si O O Si Si Si O O O Si O O Si O O O O O O Si Si O O O O O Si Si Si Si O Hf O O Hf O O O Hf Hf O O O Hf O Hf O Hf O O Hf O O O O Hf O O O O O Hf Hf O O Hf Hf O O Hf Hf O Hf O O Hf O O O O O O O O Hf O Hf O Hf O O O O O O Hf O O O Hf Hf Hf Sr Li O Li Sr Li O O Li Li O Li O", "tags": "0011100001111100010101111001100101010111011010111111001101100000000000111122222221121211112122221211111121212222222221211112222111221212111121111111111111111", "positions_angstrom": [[10.264, 2.8, 5.504], [2.263, 7.018, 7.049], [7.796, 2.277, 15.57], [8.642, 9.751, 10.618], [4.353, 8.907, 10.025], [3.798, 2.827, 8.294], [10.419, 5.594, 7.544], [8.931, 3.667, 6.013], [3.517, 6.931, 6.046], [5.306, 5.352, 10.968], [2.121, 1.64, 13.125], [4.086, 2.592, 9.912], [6.489, 3.228, 18.026], [4.876, 1.153, 10.303], [2.628, 7.058, 8.629], [5.298, 7.05, 7.87], [6.586, 6.3, 8.462], [8.471, 0.595, 11.599], [7.691, 7.498, 8.527], [3.201, 4.831, 16.216], [1.378, 5.684, 6.866], [1.775, 1.718, 11.581], [6.362, 5.82, 13.891], [8.89, 2.479, 9.853], [10.347, 9.806, 10.973], [4.754, 1.205, 6.352], [3.985, 2.627, 6.689], [6.805, 9.732, 10.689], [2.25, 9.852, 14.507], [5.816, 10.239, 8.323], [1.142, 0.468, 6.135], [6.272, 5.501, 12.268], [9.658, 3.0, 8.575], [7.104, 7.252, 14.137], [2.437, 2.69, 6.141], [2.701, 2.755, 10.732], [10.167, 6.987, 8.321], [4.263, 5.926, 15.727], [2.149, 0.351, 10.793], [7.12, 4.558, 14.553], [7.506, 3.908, 5.227], [1.934, 8.26, 10.665], [5.47, 10.106, 9.882], [3.308, 9.922, 7.445], [0.238, 2.18, 11.524], [5.055, 7.336, 6.282], [1.214, 9.7, 10.178], [9.065, 7.961, 9.096], [6.445, 5.746, 9.916], [8.255, 2.989, 12.359], [8.927, 9.596, 8.963], [7.469, 0.713, 15.836], [1.452, 8.335, 6.541], [1.031, 9.946, 8.541], [3.316, 7.643, 10.002], [1.878, 1.797, 15.78], [5.306, 8.948, 6.059], [4.029, 6.381, 10.797], [4.964, 3.795, 10.615], [5.923, 6.235, 5.417], [10.247, 4.506, 8.727], [1.723, 9.815, 7.119], [6.281, 4.722, 5.988], [6.855, 5.044, 7.478], [4.933, 3.802, 6.06], [8.547, 2.899, 7.396], [9.44, 5.187, 6.323], [0.447, 2.175, 7.99], [0.943, 2.064, 6.42], [4.836, 10.209, 7.017], [2.598, 0.954, 14.528], [9.135, 2.072, 11.409], [0.546, 5.562, 19.121], [7.352, 4.276, 16.635], [0.594, 6.88, 22.603], [0.589, 9.322, 22.664], [9.344, 2.934, 22.242], [2.34, 6.93, 20.644], [4.089, 6.879, 22.601], [2.341, 1.682, 20.66], [2.34, 8.176, 22.233], [0.195, 3.226, 16.544], [10.162, 8.034, 15.353], [9.34, 9.654, 20.851], [3.844, 10.783, 19.082], [5.843, 2.934, 22.242], [1.768, 7.409, 17.622], [2.231, 5.294, 18.016], [8.781, 8.003, 10.756], [2.565, 8.825, 18.811], [5.837, 6.934, 20.643], [0.838, 10.291, 19.077], [0.593, 5.517, 21.126], [2.341, 4.4, 20.845], [7.592, 9.322, 22.666], [0.591, 4.079, 22.661], [6.238, 0.642, 16.874], [9.341, 8.178, 22.234], [3.996, 2.172, 17.541], [4.056, 5.621, 18.936], [8.558, 6.171, 16.214], [7.008, 10.275, 14.581], [1.671, 3.33, 17.992], [9.454, 6.253, 18.145], [4.091, 10.769, 21.142], [9.26, 8.252, 17.893], [9.344, 6.93, 20.647], [9.39, 10.283, 18.317], [7.592, 10.77, 21.144], [5.842, 4.405, 20.847], [7.592, 1.637, 22.619], [2.342, 2.932, 22.242], [0.591, 10.769, 21.143], [9.345, 4.4, 20.843], [7.594, 5.516, 21.124], [0.594, 1.635, 22.619], [4.089, 9.32, 22.662], [1.71, 8.223, 15.612], [4.092, 1.634, 22.618], [5.631, 5.665, 16.66], [4.398, 8.302, 18.573], [3.685, 7.427, 15.795], [10.245, 1.541, 17.629], [5.842, 9.658, 20.855], [7.595, 4.079, 22.657], [5.842, 1.686, 20.66], [5.84, 8.176, 22.233], [4.777, 5.706, 14.21], [5.643, 1.562, 18.507], [9.098, 4.013, 17.593], [4.091, 5.516, 21.126], [2.34, 9.655, 20.851], [7.557, 5.855, 18.838], [9.342, 1.681, 20.661], [1.508, 6.758, 14.204], [7.589, 6.882, 22.597], [4.199, 1.205, 14.587], [2.269, 1.322, 18.002], [7.662, 0.451, 19.049], [2.424, 9.874, 17.076], [4.09, 4.077, 22.658], [8.128, 8.215, 15.85], [10.274, 5.908, 14.716], [5.71, 6.843, 18.45], [4.77, 9.558, 15.961], [0.757, 7.097, 12.391], [8.682, 10.257, 16.39], [8.283, 7.374, 12.502], [6.204, 1.386, 12.966], [3.638, 2.941, 15.916], [9.581, 6.131, 12.875], [10.156, 3.859, 14.734], [8.469, 4.832, 12.125], [9.171, 2.772, 19.065], [0.558, 5.35, 16.648], [8.547, 3.255, 14.146], [6.598, 8.101, 17.046]]}, "run_times": ["melt and quench of 2 cells with the learned potential PET-MAD, 64 runs (157 atoms): 3,216 to 5,076 s each on 4 vCPUs (AMD EPYC).", "r²SCAN relaxation, 128 runs (157 atoms): 80 to 782 s each on 16 vCPUs (AMD EPYC, Intel Xeon).", "HSE06 single point, 4 runs (157 atoms): 375 to 654 s each on 16 vCPUs (AMD EPYC)."]}